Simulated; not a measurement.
{"formula": "Li2Al(CO3)(PO4)", "space_group": "P2_1/m", "property": "spin–orbit splittings at the band edges", "method": {"name": "r²SCAN with spin–orbit coupling", "program": "dft", "known_error": "In our tests on 11 semiconductors with no atom heavier than tellurium, r²SCAN's split-off energies were typically 5% under the measured ones (in Carrier and Wei, arXiv:cond-mat/0403409), while its gaps are usually too narrow, and its spin splittings have had only one test against measurement (Sakano et al., arXiv:1205.3005)."}, "notes": ["The bands, and so the gap, were made self-consistent with spin–orbit coupling, with no atom moved.", "The crystal has an inversion, which with time reversal keeps every level twofold, so no band's spins are split.", "Coordinates of k are in the reciprocal axes of the conventional cell.", "The remaining notes are on the crystal's structure and ground state.", "The gap in r²SCAN is typically 20 to 30% too narrow, by our tests."], "values": {"r²SCAN_gap_without_the_coupling_eV": 6.58, "r²SCAN_gap_with_the_coupling_eV": 6.58, "valence_top_at": "zone-boundary point k = (0.5, 0, 0)", "conduction_bottom_at": "Γ", "valence_spin_splitting_meV": 0, "valence_spin_splitting_coefficient_α_eV_Å": 0, "conduction_spin_splitting_meV": 0, "conduction_spin_splitting_coefficient_α_eV_Å": 0}, "structure": {"cell": {"a": 4.949, "b": 6.143, "c": 8.292, "beta": 94.32}, "sites": [["Li", "4f", 0.2216, 0.015, 0.2896], ["Al", "2e", 0.7912, 0.25, 0.1541], ["C", "2e", 0.7336, 0.25, 0.4373], ["P", "2e", 0.2719, 0.25, 0.925], ["O", "2e", 0.1417, 0.25, 0.0883], ["O", "2e", 0.536, 0.25, 0.3224], ["O", "2e", 0.582, 0.25, 0.9629], ["O", "2e", 0.6945, 0.25, 0.5846], ["O", "2e", 0.971, 0.25, 0.3805], ["O", "4f", 0.1821, 0.0505, 0.8259]], "relaxed_in": "r²SCAN", "starting_structure": "a calculated one from the Materials Project"}, "ground_state": {"method": "r²SCAN", "program": "dft", "energy_above_hull_meV_per_atom": 24, "magnetic_order": "none"}, "notes_on_the_results": {"notes": ["Without the coupling, the conduction edge at Γ has three levels within 145 meV. With it, the second pair of levels there lies 60 meV higher than the first, and the third 145 meV higher. The closest fit to one threefold level has a split-off energy of under 1 meV. That doesn't count as a value, since unrelated levels can fit so small an energy by chance.", "Without the coupling, the valence edge isn't a threefold level that lies clear of the other bands, so it gets no split-off energy."]}, "run_times": {"this_property": ["r²SCAN+SOC single point with band energies (24 atoms, 36 k-points, with a search for the band edges over many further k-points): 32 s on 16 vCPUs (Intel Xeon)."]}}